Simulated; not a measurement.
{"material": "amorphous Ta₀.₆Pr₀.₄O₂.₁ on 4H-SiC", "family": "amorphous insulators on GaN and silicon carbide", "design": {"channel": "4H-SiC", "host": "Ta", "guest": "Pr", "share": 0.4, "nitrogen": 0}, "what": "one periodic stack of amorphous Ta₀.₆Pr₀.₄O₂.₁ and 4H-SiC(0001), with two interfaces", "formula": "Pr12Ta18C120H24O75Si120", "method": "Quenched from the melt with the learned potential PET-MAD, and partly relaxed in r²SCAN (our DFT code) with the channel's inner planes held. The barriers use this stack's line-up, HSE06 edges for the channel, and dielectric-dependent PBE0 edges for the vibrating glass. The channel is two mirrored halves, whose backs are capped with hydrogen and face each other across a gap.", "check_against_measurements": {"summary": "Barriers for holes were compared with 18 photoemission values from three groups, mostly of simple oxides on GaN. A change of insulator within one group's values was 0.63 eV off, against 1.03 eV for predicting no change, but among the metal oxides alone it was hardly better than predicting no change. Barriers for electrons failed the same check (1.6 eV off, no better than no change), and oxynitrides, the interface's own dipole and the other properties are unchecked.", "properties": {"barrier for holes": {"bar": "missed, with an error in a change of 0.63 eV, where 0.5 was allowed and predicting no change gives 1.03", "least_change_taken_as_resolved": "0.65 eV"}}, "failed": {"barrier for electrons": "an error in a change of 1.63 eV, against a bar of 0.50 and 1.60 for predicting no change"}}, "caveats": ["The learned potential treated Pr as La. DFT has Pr with its 4f shell in the core, so the edges leave out any 4f levels.", "The hybrid's gaps of these glasses can miss those of real films by about 2 eV either way. Silica's is 9.9 eV against a measured 8.9 (Afanas'ev and Stesmans, 2000), and MgO's barriers on GaN are 2.3 eV for holes and 0.1 for electrons, against a measured 1.2 and 2.8 (Supardan and colleagues, 2019)."], "caution": "Some of these results are doubtful; see the notes after them.", "quench_ps": 13.8, "barriers_ev": {"electrons": 0.406, "holes": 2.323}, "r2scan_gap_at_one_k_point_ev": 2.435, "largest_force_left_ev_angstrom": 0.43, "structure_from_learned_potential": {"lattice_angstrom": [[9.228, 5.328, 0.0], [-9.228, 5.328, 0.0], [0.0, 0.0, 45.431]], "sites_fractional": [["Si", 0.9994, 0.5001, 0.6029], ["Si", 0.1665, 0.8352, 0.6032], ["Si", 0.0016, 0.0031, 0.6043], ["Si", 0.1642, 0.3365, 0.6031], ["Si", 0.3328, 0.6681, 0.6016], ["Si", 0.3354, 0.1706, 0.605], ["Si", 0.4997, 0.502, 0.6025], ["Si", 0.6671, 0.8335, 0.6023], ["Si", 0.4947, 0.9968, 0.6018], ["Si", 0.6702, 0.3365, 0.6023], ["Si", 0.8322, 0.6654, 0.603], ["Si", 0.8294, 0.1644, 0.6053], ["C", 0.1657, 0.6674, 0.5894], ["C", 0.3311, 0.002, 0.5894], ["C", 0.1681, 0.1703, 0.5905], ["C", 0.3323, 0.5009, 0.5891], ["C", 0.5001, 0.8331, 0.5886], ["C", 0.5018, 0.3358, 0.59], ["C", 0.6671, 0.6671, 0.5891], ["C", 0.8335, 0.001, 0.5901], ["C", 0.6639, 0.1653, 0.5899], ["C", 0.8355, 0.5019, 0.5887], ["C", 0.9994, 0.8342, 0.5902], ["C", 0.9962, 0.3321, 0.5899], ["Si", 0.1662, 0.6667, 0.5476], ["Si", 0.3327, 0.0007, 0.5478], ["Si", 0.1669, 0.1673, 0.5484], ["Si", 0.333, 0.4999, 0.5475], ["Si", 0.5002, 0.8333, 0.5473], ["Si", 0.5, 0.3335, 0.5481], ["Si", 0.6669, 0.6667, 0.5476], ["Si", 0.8335, 0.0005, 0.5482], ["Si", 0.6663, 0.1664, 0.548], ["Si", 0.8339, 0.5004, 0.5475], ["Si", 0.9999, 0.8336, 0.5482], ["Si", 0.9989, 0.3326, 0.5481], ["C", 0.1667, 0.5, 0.534], ["C", 0.3333, 0.8333, 0.534], ["C", 0.1667, 1.0, 0.534], ["C", 0.3333, 0.3333, 0.534], ["C", 0.5, 0.6667, 0.534], ["C", 0.5, 0.1667, 0.534], ["C", 0.6667, 0.5, 0.534], ["C", 0.8333, 0.8333, 0.534], ["C", 0.6667, 1.0, 0.534], ["C", 0.8333, 0.3333, 0.534], ["C", 0.0, 0.6667, 0.534], ["C", 0.0, 0.1667, 0.534], ["Si", 0.1667, 0.5, 0.4924], ["Si", 0.3333, 0.8333, 0.4924], ["Si", 0.1667, 1.0, 0.4924], ["Si", 0.3333, 0.3333, 0.4924], ["Si", 0.5, 0.6667, 0.4924], ["Si", 0.5, 0.1667, 0.4924], ["Si", 0.6667, 0.5, 0.4924], ["Si", 0.8333, 0.8333, 0.4924], ["Si", 0.6667, 1.0, 0.4924], ["Si", 0.8333, 0.3333, 0.4924], ["Si", 0.0, 0.6667, 0.4924], ["Si", 0.0, 0.1667, 0.4924], ["C", 0.1667, 0.6667, 0.4785], ["C", 0.3333, 0.0, 0.4785], ["C", 0.1667, 0.1667, 0.4785], ["C", 0.3333, 0.5, 0.4785], ["C", 0.5, 0.8333, 0.4785], ["C", 0.5, 0.3333, 0.4785], ["C", 0.6667, 0.6667, 0.4785], ["C", 0.8333, 0.0, 0.4785], ["C", 0.6667, 0.1667, 0.4785], ["C", 0.8333, 0.5, 0.4785], ["C", 0.0, 0.8333, 0.4785], ["C", 0.0, 0.3333, 0.4785], ["Si", 0.1667, 0.6667, 0.4369], ["Si", 0.3333, 0.0, 0.4369], ["Si", 0.1667, 0.1667, 0.4369], ["Si", 0.3333, 0.5, 0.4369], ["Si", 0.5, 0.8333, 0.4369], ["Si", 0.5, 0.3333, 0.4369], ["Si", 0.6667, 0.6667, 0.4369], ["Si", 0.8333, 0.0, 0.4369], ["Si", 0.6667, 0.1667, 0.4369], ["Si", 0.8333, 0.5, 0.4369], ["Si", 0.0, 0.8333, 0.4369], ["Si", 0.0, 0.3333, 0.4369], ["C", 1.0, 0.5, 0.4232], ["C", 0.1667, 0.8333, 0.4232], ["C", 0.0, 0.0, 0.4232], ["C", 0.1667, 0.3333, 0.4232], ["C", 0.3333, 0.6667, 0.4232], ["C", 0.3333, 0.1667, 0.4232], ["C", 0.5, 0.5, 0.4232], ["C", 0.6667, 0.8333, 0.4232], ["C", 0.5, 1.0, 0.4232], ["C", 0.6667, 0.3333, 0.4232], ["C", 0.8333, 0.6667, 0.4232], ["C", 0.8333, 0.1667, 0.4232], ["Si", 1.0, 0.5, 0.3815], ["Si", 0.1667, 0.8333, 0.3815], ["Si", 0.0, 0.0, 0.3815], ["Si", 0.1667, 0.3333, 0.3815], ["Si", 0.3333, 0.6667, 0.3815], ["Si", 0.3333, 0.1667, 0.3815], ["Si", 0.5, 0.5, 0.3815], ["Si", 0.6667, 0.8333, 0.3815], ["Si", 0.5, 1.0, 0.3815], ["Si", 0.6667, 0.3333, 0.3815], ["Si", 0.8333, 0.6667, 0.3815], ["Si", 0.8333, 0.1667, 0.3815], ["C", 0.1667, 0.6667, 0.3676], ["C", 0.3333, 0.0, 0.3676], ["C", 0.1667, 0.1667, 0.3676], ["C", 0.3333, 0.5, 0.3676], ["C", 0.5, 0.8333, 0.3676], ["C", 0.5, 0.3333, 0.3676], ["C", 0.6667, 0.6667, 0.3676], ["C", 0.8333, 0.0, 0.3676], ["C", 0.6667, 0.1667, 0.3676], ["C", 0.8333, 0.5, 0.3676], ["C", 0.0, 0.8333, 0.3676], ["C", 0.0, 0.3333, 0.3676], ["H", 0.1667, 0.6667, 0.3441], ["H", 0.3333, 0.0, 0.3441], ["H", 0.1667, 0.1667, 0.3441], ["H", 0.3333, 0.5, 0.3441], ["H", 0.5, 0.8333, 0.3441], ["H", 0.5, 0.3333, 0.3441], ["H", 0.6667, 0.6667, 0.3441], ["H", 0.8333, 0.0, 0.3441], ["H", 0.6667, 0.1667, 0.3441], ["H", 0.8333, 0.5, 0.3441], ["H", 0.0, 0.8333, 0.3441], ["H", 0.0, 0.3333, 0.3441], ["Si", 0.0009, 0.5028, 0.9994], ["Si", 0.1637, 0.8295, 0.999], ["Si", 0.0004, 0.9991, 0.9996], ["Si", 0.1663, 0.3306, 0.9976], ["Si", 0.3341, 0.6655, 0.9984], ["Si", 0.3336, 0.1681, 0.0007], ["Si", 0.5055, 0.5041, 0.9995], ["Si", 0.6677, 0.838, 0.0007], ["Si", 0.4992, 0.004, 0.0006], ["Si", 0.6678, 0.3367, 0.0009], ["Si", 0.8344, 0.6699, 0.0024], ["Si", 0.8324, 0.1667, 0.9996], ["C", 0.169, 0.6669, 0.0134], ["C", 0.3307, 0.9989, 0.0132], ["C", 0.1669, 0.1667, 0.0136], ["C", 0.3346, 0.4994, 0.0121], ["C", 0.4984, 0.8351, 0.0132], ["C", 0.5007, 0.3354, 0.014], ["C", 0.6671, 0.6707, 0.0145], ["C", 0.835, 0.0023, 0.014], ["C", 0.6671, 0.1691, 0.014], ["C", 0.8337, 0.5011, 0.0143], ["C", 0.0019, 0.8343, 0.0143], ["C", 0.0004, 0.3341, 0.0123], ["Si", 0.1673, 0.6667, 0.055], ["Si", 0.3324, 0.9993, 0.0552], ["Si", 0.1666, 0.1669, 0.0551], ["Si", 0.3333, 0.4996, 0.0546], ["Si", 0.4992, 0.8334, 0.0552], ["Si", 0.4999, 0.3339, 0.0555], ["Si", 0.6664, 0.6675, 0.0557], ["Si", 0.8339, 0.0006, 0.0554], ["Si", 0.667, 0.1672, 0.0556], ["Si", 0.8335, 0.4999, 0.0557], ["Si", 0.0008, 0.8339, 0.0556], ["Si", 0.0003, 0.3334, 0.0546], ["C", 0.1667, 0.5, 0.0692], ["C", 0.3333, 0.8333, 0.0692], ["C", 0.1667, 1.0, 0.0692], ["C", 0.3333, 0.3333, 0.0692], ["C", 0.5, 0.6667, 0.0692], ["C", 0.5, 0.1667, 0.0692], ["C", 0.6667, 0.5, 0.0692], ["C", 0.8333, 0.8333, 0.0692], ["C", 0.6667, 1.0, 0.0692], ["C", 0.8333, 0.3333, 0.0692], ["C", 0.0, 0.6667, 0.0692], ["C", 0.0, 0.1667, 0.0692], ["Si", 0.1667, 0.5, 0.1108], ["Si", 0.3333, 0.8333, 0.1108], ["Si", 0.1667, 1.0, 0.1108], ["Si", 0.3333, 0.3333, 0.1108], ["Si", 0.5, 0.6667, 0.1108], ["Si", 0.5, 0.1667, 0.1108], ["Si", 0.6667, 0.5, 0.1108], ["Si", 0.8333, 0.8333, 0.1108], ["Si", 0.6667, 1.0, 0.1108], ["Si", 0.8333, 0.3333, 0.1108], ["Si", 0.0, 0.6667, 0.1108], ["Si", 0.0, 0.1667, 0.1108], ["C", 0.1667, 0.6667, 0.1247], ["C", 0.3333, 0.0, 0.1247], ["C", 0.1667, 0.1667, 0.1247], ["C", 0.3333, 0.5, 0.1247], ["C", 0.5, 0.8333, 0.1247], ["C", 0.5, 0.3333, 0.1247], ["C", 0.6667, 0.6667, 0.1247], ["C", 0.8333, 0.0, 0.1247], ["C", 0.6667, 0.1667, 0.1247], ["C", 0.8333, 0.5, 0.1247], ["C", 0.0, 0.8333, 0.1247], ["C", 0.0, 0.3333, 0.1247], ["Si", 0.1667, 0.6667, 0.1663], ["Si", 0.3333, 0.0, 0.1663], ["Si", 0.1667, 0.1667, 0.1663], ["Si", 0.3333, 0.5, 0.1663], ["Si", 0.5, 0.8333, 0.1663], ["Si", 0.5, 0.3333, 0.1663], ["Si", 0.6667, 0.6667, 0.1663], ["Si", 0.8333, 0.0, 0.1663], ["Si", 0.6667, 0.1667, 0.1663], ["Si", 0.8333, 0.5, 0.1663], ["Si", 0.0, 0.8333, 0.1663], ["Si", 0.0, 0.3333, 0.1663], ["C", 1.0, 0.5, 0.18], ["C", 0.1667, 0.8333, 0.18], ["C", 0.0, 0.0, 0.18], ["C", 0.1667, 0.3333, 0.18], ["C", 0.3333, 0.6667, 0.18], ["C", 0.3333, 0.1667, 0.18], ["C", 0.5, 0.5, 0.18], ["C", 0.6667, 0.8333, 0.18], ["C", 0.5, 1.0, 0.18], ["C", 0.6667, 0.3333, 0.18], ["C", 0.8333, 0.6667, 0.18], ["C", 0.8333, 0.1667, 0.18], ["Si", 1.0, 0.5, 0.2217], ["Si", 0.1667, 0.8333, 0.2217], ["Si", 0.0, 0.0, 0.2217], ["Si", 0.1667, 0.3333, 0.2217], ["Si", 0.3333, 0.6667, 0.2217], ["Si", 0.3333, 0.1667, 0.2217], ["Si", 0.5, 0.5, 0.2217], ["Si", 0.6667, 0.8333, 0.2217], ["Si", 0.5, 1.0, 0.2217], ["Si", 0.6667, 0.3333, 0.2217], ["Si", 0.8333, 0.6667, 0.2217], ["Si", 0.8333, 0.1667, 0.2217], ["C", 0.1667, 0.6667, 0.2356], ["C", 0.3333, 0.0, 0.2356], ["C", 0.1667, 0.1667, 0.2356], ["C", 0.3333, 0.5, 0.2356], ["C", 0.5, 0.8333, 0.2356], ["C", 0.5, 0.3333, 0.2356], ["C", 0.6667, 0.6667, 0.2356], ["C", 0.8333, 0.0, 0.2356], ["C", 0.6667, 0.1667, 0.2356], ["C", 0.8333, 0.5, 0.2356], ["C", 0.0, 0.8333, 0.2356], ["C", 0.0, 0.3333, 0.2356], ["H", 0.1667, 0.6667, 0.2591], ["H", 0.3333, 0.0, 0.2591], ["H", 0.1667, 0.1667, 0.2591], ["H", 0.3333, 0.5, 0.2591], ["H", 0.5, 0.8333, 0.2591], ["H", 0.5, 0.3333, 0.2591], ["H", 0.6667, 0.6667, 0.2591], ["H", 0.8333, 0.0, 0.2591], ["H", 0.6667, 0.1667, 0.2591], ["H", 0.8333, 0.5, 0.2591], ["H", 0.0, 0.8333, 0.2591], ["H", 0.0, 0.3333, 0.2591], ["O", 0.9833, 0.9679, 0.873], ["Ta", 0.1473, 0.0097, 0.7433], ["O", 0.189, 0.6633, 0.6888], ["O", 0.3398, 0.6604, 0.9622], ["Pr", 0.4773, 0.9203, 0.7432], ["O", 0.6393, 0.5672, 0.7625], ["Pr", 0.8937, 0.8712, 0.6788], ["Ta", 0.9133, 0.4694, 0.802], ["O", 0.0523, 0.9771, 0.7843], ["O", 0.9191, 0.6439, 0.8085], ["O", 0.4657, 0.305, 0.7985], ["Ta", 0.3192, 0.8401, 0.6673], ["O", 0.689, 0.7014, 0.9118], ["O", 0.347, 0.6851, 0.8779], ["O", 0.8102, 0.148, 0.9635], ["O", 0.6949, 0.3514, 0.6382], ["Ta", 0.6973, 0.5663, 0.9361], ["Pr", 0.0265, 0.6481, 0.7329], ["Pr", 0.5754, 0.3101, 0.748], ["Ta", 0.5519, 0.6115, 0.7325], ["O", 0.6813, 0.3921, 0.6931], ["O", 0.317, 0.1791, 0.7409], ["O", 0.1477, 0.5504, 0.9166], ["O", 0.217, 0.8786, 0.7457], ["Ta", 0.4858, 0.1567, 0.8162], ["O", 0.1773, 0.8077, 0.9027], ["Pr", 0.0447, 0.8774, 0.8309], ["Pr", 0.4024, 0.9351, 0.8801], ["O", 0.1327, 0.3682, 0.7629], ["O", 0.3788, 0.9936, 0.6923], ["Pr", 0.1205, 0.1429, 0.9284], ["O", 0.8152, 0.0016, 0.911], ["O", 0.1179, 0.0079, 0.7015], ["Ta", 0.5019, 0.6692, 0.6641], ["Pr", 0.6358, 0.5495, 0.8182], ["O", 0.3899, 0.6314, 0.7453], ["O", 0.1609, 0.3571, 0.6392], ["O", 0.6059, 0.1155, 0.9143], ["O", 0.5041, 0.2447, 0.8568], ["O", 0.8305, 0.6704, 0.9665], ["O", 0.0818, 0.2979, 0.6947], ["O", 0.348, 0.1697, 0.9643], ["O", 0.916, 0.7929, 0.7425], ["O", 0.3079, 0.9983, 0.8304], ["Ta", 0.7881, 0.8425, 0.8795], ["O", 0.9237, 0.6747, 0.6901], ["O", 0.7207, 0.3535, 0.8131], ["O", 0.4939, 0.5179, 0.6386], ["O", 0.5976, 0.0615, 0.8323], ["O", 0.6607, 0.135, 0.7237], ["Ta", 0.6537, 0.9394, 0.8129], ["O", 0.001, 0.9941, 0.9641], ["O", 0.9395, 0.4263, 0.6919], ["O", 0.761, 0.8192, 0.8031], ["O", 0.1796, 0.8338, 0.6395], ["O", 0.3459, 0.1817, 0.6406], ["O", 0.0001, 0.5015, 0.6399], ["O", 0.3488, 0.5217, 0.8107], ["Pr", 0.9118, 0.2385, 0.7365], ["O", 0.8264, 0.6509, 0.6392], ["Ta", 0.2582, 0.5427, 0.778], ["O", 0.6747, 0.8324, 0.7407], ["O", 0.6588, 0.3401, 0.964], ["O", 0.3685, 0.4716, 0.9112], ["O", 0.4756, 0.9757, 0.6379], ["O", 0.783, 0.052, 0.7821], ["Ta", 0.3516, 0.6305, 0.9201], ["O", 0.8773, 0.5936, 0.9171], ["O", 0.3284, 0.5201, 0.6832], ["O", 0.3581, 0.1324, 0.909], ["O", 0.5769, 0.3792, 0.9153], ["O", 0.6722, 0.8775, 0.8532], ["Ta", 0.8466, 0.8968, 0.7648], ["O", 0.9717, 0.0598, 0.7399], ["O", 0.4671, 0.4259, 0.7181], ["O", 0.5398, 0.52, 0.9638], ["O", 0.1629, 0.314, 0.9622], ["O", 0.232, 0.2514, 0.875], ["O", 0.3354, 0.6746, 0.6384], ["O", 0.4865, 0.4917, 0.8592], ["Ta", 0.4292, 0.3285, 0.8822], ["O", 0.8712, 0.4222, 0.7605], ["O", 0.5089, 0.0279, 0.9641], ["O", 0.6545, 0.8162, 0.6387], ["Pr", 0.6404, 0.148, 0.6724], ["O", 0.1514, 0.8132, 0.9628], ["O", 0.0009, 0.5215, 0.9642], ["Ta", 0.0662, 0.6662, 0.9318], ["Pr", 0.2825, 0.2485, 0.6829], ["O", 0.665, 0.8537, 0.9648], ["O", 0.6382, 0.6782, 0.6928], ["Ta", 0.1255, 0.4587, 0.6715], ["O", 0.4875, 0.8245, 0.6846], ["O", 0.5035, 0.8389, 0.9184], ["O", 0.0049, 0.0041, 0.6399], ["O", 0.4893, 0.8207, 0.793], ["O", 0.03, 0.4264, 0.8255], ["O", 0.508, 0.0979, 0.7773], ["O", 0.8161, 0.1585, 0.6408], ["Pr", 0.2307, 0.4631, 0.8558], ["Ta", 0.6786, 0.9958, 0.9371], ["O", 0.8023, 0.7079, 0.8558], ["Ta", 0.5069, 0.1873, 0.9386], ["Ta", 0.8326, 0.5039, 0.6678], ["O", 0.1397, 0.6239, 0.7805]]}, "structure_after_r2scan": {"lattice_angstrom": [[9.228, 5.328, 0.0], [-9.228, 5.328, 0.0], [0.0, 0.0, 45.431]], "sites_fractional": [["Si", 0.0004, 0.4988, 0.6028], ["Si", 0.1668, 0.8337, 0.6031], ["Si", 0.0031, 0.003, 0.6052], ["Si", 0.1653, 0.3351, 0.6035], ["Si", 0.3328, 0.6661, 0.6018], ["Si", 0.3372, 0.1682, 0.6041], ["Si", 0.4993, 0.5005, 0.602], ["Si", 0.6689, 0.8323, 0.6027], ["Si", 0.4951, 0.9952, 0.6019], ["Si", 0.6697, 0.3356, 0.6027], ["Si", 0.8318, 0.6638, 0.603], ["Si", 0.829, 0.163, 0.6059], ["C", 0.1662, 0.6662, 0.5894], ["C", 0.3316, 0.9994, 0.589], ["C", 0.1689, 0.1692, 0.5906], ["C", 0.3317, 0.4995, 0.5889], ["C", 0.5011, 0.8317, 0.589], ["C", 0.5025, 0.3352, 0.5896], ["C", 0.6673, 0.6661, 0.5889], ["C", 0.8346, 0.0003, 0.5906], ["C", 0.664, 0.1646, 0.5902], ["C", 0.836, 0.5005, 0.5889], ["C", 0.9996, 0.8335, 0.5906], ["C", 0.9969, 0.3307, 0.5903], ["Si", 0.1663, 0.6664, 0.5477], ["Si", 0.3327, 0.0001, 0.5477], ["Si", 0.1669, 0.1671, 0.5485], ["Si", 0.3327, 0.4996, 0.5475], ["Si", 0.5004, 0.8329, 0.5475], ["Si", 0.5004, 0.3335, 0.5479], ["Si", 0.667, 0.6666, 0.5476], ["Si", 0.8337, 0.0003, 0.5485], ["Si", 0.6662, 0.1662, 0.5482], ["Si", 0.834, 0.5001, 0.5476], ["Si", 0.9999, 0.8336, 0.5484], ["Si", 0.9989, 0.3322, 0.5483], ["C", 0.1667, 0.5, 0.534], ["C", 0.3333, 0.8333, 0.534], ["C", 0.1667, 1.0, 0.534], ["C", 0.3333, 0.3333, 0.534], ["C", 0.5, 0.6667, 0.534], ["C", 0.5, 0.1667, 0.534], ["C", 0.6667, 0.5, 0.534], ["C", 0.8333, 0.8333, 0.534], ["C", 0.6667, 1.0, 0.534], ["C", 0.8333, 0.3333, 0.534], ["C", 0.0, 0.6667, 0.534], ["C", 0.0, 0.1667, 0.534], ["Si", 0.1667, 0.5, 0.4924], ["Si", 0.3333, 0.8333, 0.4924], ["Si", 0.1667, 1.0, 0.4924], ["Si", 0.3333, 0.3333, 0.4924], ["Si", 0.5, 0.6667, 0.4924], ["Si", 0.5, 0.1667, 0.4924], ["Si", 0.6667, 0.5, 0.4924], ["Si", 0.8333, 0.8333, 0.4924], ["Si", 0.6667, 1.0, 0.4924], ["Si", 0.8333, 0.3333, 0.4924], ["Si", 0.0, 0.6667, 0.4924], ["Si", 0.0, 0.1667, 0.4924], ["C", 0.1667, 0.6667, 0.4785], ["C", 0.3333, 0.0, 0.4785], ["C", 0.1667, 0.1667, 0.4785], ["C", 0.3333, 0.5, 0.4785], ["C", 0.5, 0.8333, 0.4785], ["C", 0.5, 0.3333, 0.4785], ["C", 0.6667, 0.6667, 0.4785], ["C", 0.8333, 0.0, 0.4785], ["C", 0.6667, 0.1667, 0.4785], ["C", 0.8333, 0.5, 0.4785], ["C", 0.0, 0.8333, 0.4785], ["C", 0.0, 0.3333, 0.4785], ["Si", 0.1667, 0.6667, 0.4369], ["Si", 0.3333, 0.0, 0.4369], ["Si", 0.1667, 0.1667, 0.4369], ["Si", 0.3333, 0.5, 0.4369], ["Si", 0.5, 0.8333, 0.4369], ["Si", 0.5, 0.3333, 0.4369], ["Si", 0.6667, 0.6667, 0.4369], ["Si", 0.8333, 0.0, 0.4369], ["Si", 0.6667, 0.1667, 0.4369], ["Si", 0.8333, 0.5, 0.4369], ["Si", 0.0, 0.8333, 0.4369], ["Si", 0.0, 0.3333, 0.4369], ["C", 1.0, 0.5, 0.4232], ["C", 0.1667, 0.8333, 0.4232], ["C", 0.0, 0.0, 0.4232], ["C", 0.1667, 0.3333, 0.4232], ["C", 0.3333, 0.6667, 0.4232], ["C", 0.3333, 0.1667, 0.4232], ["C", 0.5, 0.5, 0.4232], ["C", 0.6667, 0.8333, 0.4232], ["C", 0.5, 1.0, 0.4232], ["C", 0.6667, 0.3333, 0.4232], ["C", 0.8333, 0.6667, 0.4232], ["C", 0.8333, 0.1667, 0.4232], ["Si", 1.0, 0.5, 0.3815], ["Si", 0.1667, 0.8333, 0.3815], ["Si", 0.0, 0.0, 0.3815], ["Si", 0.1667, 0.3333, 0.3815], ["Si", 0.3333, 0.6667, 0.3815], ["Si", 0.3333, 0.1667, 0.3815], ["Si", 0.5, 0.5, 0.3815], ["Si", 0.6667, 0.8333, 0.3815], ["Si", 0.5, 1.0, 0.3815], ["Si", 0.6667, 0.3333, 0.3815], ["Si", 0.8333, 0.6667, 0.3815], ["Si", 0.8333, 0.1667, 0.3815], ["C", 0.1667, 0.6667, 0.3676], ["C", 0.3333, 0.0, 0.3676], ["C", 0.1667, 0.1667, 0.3676], ["C", 0.3333, 0.5, 0.3676], ["C", 0.5, 0.8333, 0.3676], ["C", 0.5, 0.3333, 0.3676], ["C", 0.6667, 0.6667, 0.3676], ["C", 0.8333, 0.0, 0.3676], ["C", 0.6667, 0.1667, 0.3676], ["C", 0.8333, 0.5, 0.3676], ["C", 0.0, 0.8333, 0.3676], ["C", 0.0, 0.3333, 0.3676], ["H", 0.1667, 0.6667, 0.3441], ["H", 0.3333, 0.0, 0.3441], ["H", 0.1667, 0.1667, 0.3441], ["H", 0.3333, 0.5, 0.3441], ["H", 0.5, 0.8333, 0.3441], ["H", 0.5, 0.3333, 0.3441], ["H", 0.6667, 0.6667, 0.3441], ["H", 0.8333, 0.0, 0.3441], ["H", 0.6667, 0.1667, 0.3441], ["H", 0.8333, 0.5, 0.3441], ["H", 0.0, 0.8333, 0.3441], ["H", 0.0, 0.3333, 0.3441], ["Si", 0.0006, 0.501, 0.9999], ["Si", 0.1627, 0.8274, 0.9993], ["Si", 0.0006, 0.9983, 0.9992], ["Si", 0.1675, 0.3313, 0.9982], ["Si", 0.3335, 0.6642, 0.9987], ["Si", 0.334, 0.1669, 0.0011], ["Si", 0.505, 0.5024, 0.9993], ["Si", 0.6674, 0.8356, 0.0007], ["Si", 0.4989, 0.0015, 0.0012], ["Si", 0.6682, 0.3354, 0.0012], ["Si", 0.8337, 0.6684, 0.0018], ["Si", 0.8317, 0.1641, 0.9992], ["C", 0.1687, 0.6654, 0.0137], ["C", 0.3304, 0.9974, 0.0134], ["C", 0.1673, 0.166, 0.0136], ["C", 0.3354, 0.4991, 0.0124], ["C", 0.4986, 0.8335, 0.0133], ["C", 0.501, 0.3345, 0.014], ["C", 0.6669, 0.669, 0.0142], ["C", 0.8347, 0.0006, 0.0137], ["C", 0.6674, 0.1678, 0.014], ["C", 0.8335, 0.5004, 0.0143], ["C", 0.0008, 0.833, 0.0141], ["C", 0.9995, 0.332, 0.0123], ["Si", 0.1673, 0.6664, 0.0551], ["Si", 0.3321, 0.9989, 0.0553], ["Si", 0.1666, 0.1666, 0.0551], ["Si", 0.3336, 0.4996, 0.0546], ["Si", 0.4992, 0.833, 0.0552], ["Si", 0.4999, 0.3338, 0.0555], ["Si", 0.6664, 0.6671, 0.0556], ["Si", 0.8339, 0.0003, 0.0552], ["Si", 0.6672, 0.1671, 0.0555], ["Si", 0.8333, 0.4998, 0.0556], ["Si", 0.0003, 0.8335, 0.0554], ["Si", 0.9999, 0.3328, 0.0546], ["C", 0.1667, 0.5, 0.0692], ["C", 0.3333, 0.8333, 0.0692], ["C", 0.1667, 1.0, 0.0692], ["C", 0.3333, 0.3333, 0.0692], ["C", 0.5, 0.6667, 0.0692], ["C", 0.5, 0.1667, 0.0692], ["C", 0.6667, 0.5, 0.0692], ["C", 0.8333, 0.8333, 0.0692], ["C", 0.6667, 1.0, 0.0692], ["C", 0.8333, 0.3333, 0.0692], ["C", 0.0, 0.6667, 0.0692], ["C", 0.0, 0.1667, 0.0692], ["Si", 0.1667, 0.5, 0.1108], ["Si", 0.3333, 0.8333, 0.1108], ["Si", 0.1667, 1.0, 0.1108], ["Si", 0.3333, 0.3333, 0.1108], ["Si", 0.5, 0.6667, 0.1108], ["Si", 0.5, 0.1667, 0.1108], ["Si", 0.6667, 0.5, 0.1108], ["Si", 0.8333, 0.8333, 0.1108], ["Si", 0.6667, 1.0, 0.1108], ["Si", 0.8333, 0.3333, 0.1108], ["Si", 0.0, 0.6667, 0.1108], ["Si", 0.0, 0.1667, 0.1108], ["C", 0.1667, 0.6667, 0.1247], ["C", 0.3333, 0.0, 0.1247], ["C", 0.1667, 0.1667, 0.1247], ["C", 0.3333, 0.5, 0.1247], ["C", 0.5, 0.8333, 0.1247], ["C", 0.5, 0.3333, 0.1247], ["C", 0.6667, 0.6667, 0.1247], ["C", 0.8333, 0.0, 0.1247], ["C", 0.6667, 0.1667, 0.1247], ["C", 0.8333, 0.5, 0.1247], ["C", 0.0, 0.8333, 0.1247], ["C", 0.0, 0.3333, 0.1247], ["Si", 0.1667, 0.6667, 0.1663], ["Si", 0.3333, 0.0, 0.1663], ["Si", 0.1667, 0.1667, 0.1663], ["Si", 0.3333, 0.5, 0.1663], ["Si", 0.5, 0.8333, 0.1663], ["Si", 0.5, 0.3333, 0.1663], ["Si", 0.6667, 0.6667, 0.1663], ["Si", 0.8333, 0.0, 0.1663], ["Si", 0.6667, 0.1667, 0.1663], ["Si", 0.8333, 0.5, 0.1663], ["Si", 0.0, 0.8333, 0.1663], ["Si", 0.0, 0.3333, 0.1663], ["C", 1.0, 0.5, 0.18], ["C", 0.1667, 0.8333, 0.18], ["C", 0.0, 0.0, 0.18], ["C", 0.1667, 0.3333, 0.18], ["C", 0.3333, 0.6667, 0.18], ["C", 0.3333, 0.1667, 0.18], ["C", 0.5, 0.5, 0.18], ["C", 0.6667, 0.8333, 0.18], ["C", 0.5, 1.0, 0.18], ["C", 0.6667, 0.3333, 0.18], ["C", 0.8333, 0.6667, 0.18], ["C", 0.8333, 0.1667, 0.18], ["Si", 1.0, 0.5, 0.2217], ["Si", 0.1667, 0.8333, 0.2217], ["Si", 0.0, 0.0, 0.2217], ["Si", 0.1667, 0.3333, 0.2217], ["Si", 0.3333, 0.6667, 0.2217], ["Si", 0.3333, 0.1667, 0.2217], ["Si", 0.5, 0.5, 0.2217], ["Si", 0.6667, 0.8333, 0.2217], ["Si", 0.5, 1.0, 0.2217], ["Si", 0.6667, 0.3333, 0.2217], ["Si", 0.8333, 0.6667, 0.2217], ["Si", 0.8333, 0.1667, 0.2217], ["C", 0.1667, 0.6667, 0.2356], ["C", 0.3333, 0.0, 0.2356], ["C", 0.1667, 0.1667, 0.2356], ["C", 0.3333, 0.5, 0.2356], ["C", 0.5, 0.8333, 0.2356], ["C", 0.5, 0.3333, 0.2356], ["C", 0.6667, 0.6667, 0.2356], ["C", 0.8333, 0.0, 0.2356], ["C", 0.6667, 0.1667, 0.2356], ["C", 0.8333, 0.5, 0.2356], ["C", 0.0, 0.8333, 0.2356], ["C", 0.0, 0.3333, 0.2356], ["H", 0.1667, 0.6667, 0.2591], ["H", 0.3333, 0.0, 0.2591], ["H", 0.1667, 0.1667, 0.2591], ["H", 0.3333, 0.5, 0.2591], ["H", 0.5, 0.8333, 0.2591], ["H", 0.5, 0.3333, 0.2591], ["H", 0.6667, 0.6667, 0.2591], ["H", 0.8333, 0.0, 0.2591], ["H", 0.6667, 0.1667, 0.2591], ["H", 0.8333, 0.5, 0.2591], ["H", 0.0, 0.8333, 0.2591], ["H", 0.0, 0.3333, 0.2591], ["O", 0.9709, 0.963, 0.8668], ["Ta", 0.144, 0.9874, 0.742], ["O", 0.1953, 0.6629, 0.6895], ["O", 0.3372, 0.6582, 0.9626], ["Pr", 0.4648, 0.8819, 0.7396], ["O", 0.6239, 0.5205, 0.7584], ["Pr", 0.888, 0.862, 0.6785], ["Ta", 0.9384, 0.4761, 0.8], ["O", 0.0265, 0.9762, 0.7765], ["O", 0.9591, 0.6585, 0.7967], ["O", 0.5088, 0.2835, 0.7985], ["Ta", 0.3196, 0.8371, 0.667], ["O", 0.6904, 0.6875, 0.9096], ["O", 0.3436, 0.677, 0.8778], ["O", 0.8084, 0.142, 0.963], ["O", 0.6924, 0.35, 0.6388], ["Ta", 0.6946, 0.5559, 0.9356], ["Pr", 0.9982, 0.6222, 0.7332], ["Pr", 0.5669, 0.2719, 0.7458], ["Ta", 0.5225, 0.5543, 0.7296], ["O", 0.702, 0.3944, 0.6953], ["O", 0.3098, 0.1521, 0.7485], ["O", 0.141, 0.5423, 0.9175], ["O", 0.2022, 0.8498, 0.7438], ["Ta", 0.4586, 0.0996, 0.8128], ["O", 0.1825, 0.8019, 0.9047], ["Pr", 0.0177, 0.8739, 0.823], ["Pr", 0.4037, 0.9256, 0.8816], ["O", 0.1031, 0.2858, 0.7684], ["O", 0.3779, 0.9882, 0.6928], ["Pr", 0.1496, 0.155, 0.9311], ["O", 0.8049, 0.9809, 0.9089], ["O", 0.1164, 0.0102, 0.7015], ["Ta", 0.5059, 0.665, 0.664], ["Pr", 0.6383, 0.5291, 0.8146], ["O", 0.3593, 0.5453, 0.7472], ["O", 0.1651, 0.353, 0.64], ["O", 0.6091, 0.1091, 0.9144], ["O", 0.4754, 0.1778, 0.856], ["O", 0.8282, 0.6665, 0.9657], ["O", 0.0874, 0.302, 0.6958], ["O", 0.3499, 0.1692, 0.9644], ["O", 0.8994, 0.775, 0.7383], ["O", 0.2698, 0.9643, 0.8232], ["Ta", 0.7841, 0.8268, 0.8762], ["O", 0.9401, 0.6791, 0.6873], ["O", 0.7815, 0.4035, 0.8234], ["O", 0.4919, 0.5137, 0.638], ["O", 0.578, 0.0275, 0.8298], ["O", 0.6565, 0.1172, 0.7225], ["Ta", 0.6402, 0.9052, 0.8093], ["O", 0.0045, 0.9962, 0.9638], ["O", 0.9492, 0.4288, 0.6927], ["O", 0.7507, 0.7958, 0.7988], ["O", 0.1799, 0.8312, 0.6394], ["O", 0.3527, 0.1741, 0.6394], ["O", 0.0024, 0.499, 0.6403], ["O", 0.3656, 0.4862, 0.809], ["Pr", 0.9097, 0.2318, 0.7349], ["O", 0.8237, 0.648, 0.6391], ["Ta", 0.2254, 0.4678, 0.7806], ["O", 0.626, 0.7744, 0.7411], ["O", 0.6601, 0.3373, 0.964], ["O", 0.3623, 0.4676, 0.9101], ["O", 0.4764, 0.9727, 0.638], ["O", 0.7631, 0.0251, 0.7784], ["Ta", 0.3438, 0.6231, 0.9204], ["O", 0.8741, 0.5813, 0.9171], ["O", 0.3354, 0.5179, 0.6846], ["O", 0.3587, 0.1156, 0.9104], ["O", 0.5739, 0.3653, 0.9143], ["O", 0.6601, 0.8513, 0.8505], ["Ta", 0.8179, 0.8753, 0.7573], ["O", 0.8949, 0.0135, 0.7264], ["O", 0.4523, 0.3719, 0.7128], ["O", 0.5377, 0.5144, 0.9633], ["O", 0.1708, 0.3221, 0.9628], ["O", 0.2385, 0.238, 0.8761], ["O", 0.3328, 0.6684, 0.6389], ["O", 0.4996, 0.4583, 0.8578], ["Ta", 0.4323, 0.2914, 0.8802], ["O", 0.8423, 0.3893, 0.7631], ["O", 0.5071, 0.0225, 0.9646], ["O", 0.661, 0.8148, 0.6393], ["Pr", 0.6349, 0.1474, 0.6718], ["O", 0.1501, 0.8095, 0.9633], ["O", 0.9987, 0.5159, 0.9647], ["Ta", 0.0629, 0.6597, 0.9327], ["Pr", 0.2622, 0.234, 0.678], ["O", 0.6645, 0.8465, 0.9646], ["O", 0.6319, 0.6564, 0.6921], ["Ta", 0.1332, 0.4625, 0.6723], ["O", 0.4891, 0.8201, 0.6844], ["O", 0.4999, 0.8329, 0.9186], ["O", 0.0116, 0.0096, 0.6408], ["O", 0.4739, 0.788, 0.7909], ["O", 0.093, 0.4505, 0.8178], ["O", 0.484, 0.0495, 0.7742], ["O", 0.8136, 0.1578, 0.6414], ["Pr", 0.2676, 0.4605, 0.8555], ["Ta", 0.6813, 0.9869, 0.9365], ["O", 0.8035, 0.6957, 0.8515], ["Ta", 0.5112, 0.1787, 0.9397], ["Ta", 0.8398, 0.5039, 0.6672], ["O", 0.1296, 0.5671, 0.767]]}, "definitions": "The barrier for holes is the channel's valence edge less the insulator's, and that for electrons is the insulator's conduction edge less the channel's. By our own rule, the glass's valence edge passes over one filled level for every 20 anions, which in oxides usually puts it 0.2 to 0.7 eV under the highest, and with nitrogen can put it further. Its conduction edge passes over up to as many empty levels that are spread over fewer than ten atoms.", "notes_on_the_results": {"known_limit": "Against 12 measured cases on GaN and SiC, ten of this method's conduction edges were within about 0.8 eV, as often high as low. MgO's was about 3 eV too low, and that of an oxide of Al and Ti 1.5 eV too high. So a change in the barrier for electrons between insulators was no better than predicting none. Where our DFT code holds a lanthanide's 4f shell in the core, it uses pslibrary's PAW files with an added f projector. That projector was set by agreement with VASP, so a repeat in VASP isn't wholly independent. "}, "run_times": ["r²SCAN and HSE06 on the channel's crystal in our DFT code (8 atoms): 8 s on 16 vCPUs (Intel Xeon).", "melt, quench and vibrations of the glass with PET-MAD, 6 runs (93 atoms): 1,239 to 1,942 s each on 4 vCPUs (AMD EPYC).", "r²SCAN relaxation of the glass in our DFT code, 6 runs (93 atoms): 182 to 461 s each on 16 vCPUs (AMD EPYC).", "levels of the glass in our DFT code, once with HSE06 and twice with dielectric-dependent PBE0, 6 runs (93 atoms): 188 to 237 s each on 16 vCPUs (AMD EPYC).", "melt and quench of the insulator on the channel with PET-MAD, 10 runs (273 atoms): 677 to 1,231 s each on 16 vCPUs (AMD EPYC, Intel Xeon).", "r²SCAN relaxation of the stack in our DFT code, 10 runs (369 atoms): 244 to 785 s each on 16 vCPUs (AMD EPYC, Intel Xeon)."]}